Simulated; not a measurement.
{"formula": "MgHg3Cl8", "space_group": "R-3m", "property": "spin–orbit splittings at the band edges", "method": {"name": "r²SCAN with spin–orbit coupling", "program": "dft", "known_error": "In our tests on 11 semiconductors with no atom heavier than tellurium, r²SCAN's split-off energies were typically 5% under the measured ones (in Carrier and Wei, arXiv:cond-mat/0403409), while its gaps are usually too narrow, and its spin splittings have had only one test against measurement (Sakano et al., arXiv:1205.3005)."}, "notes": ["The bands, and so the gap, were made self-consistent with spin–orbit coupling, with no atom moved.", "The crystal has an inversion, which with time reversal keeps every level twofold, so no band's spins are split.", "The remaining notes are on the crystal's structure and ground state.", "The gap of a halide in r²SCAN+rVV10 is typically 25 to 35% too narrow, by our tests."], "structure": {"cell": {"a": 7.678, "c": 17.433}, "sites": [["Mg", "3a", 0, 0, 0], ["Hg", "9e", 0.5, 0, 0], ["Cl", "6c", 0, 0, 0.2496], ["Cl", "18h", 0.1571, 0.8429, 0.082]], "relaxed_in": "r²SCAN+rVV10", "starting_structure": "a calculated one from the Alexandria database"}, "values": {"r²SCAN_gap_without_the_coupling_eV": 2.59, "r²SCAN_gap_with_the_coupling_eV": 2.55, "valence_top_at": "Γ", "conduction_bottom_at": "Γ", "valence_spin_splitting_meV": 0, "valence_spin_splitting_coefficient_α_eV_Å": 0, "conduction_spin_splitting_meV": 0, "conduction_spin_splitting_coefficient_α_eV_Å": 0}, "ground_state": {"method": "r²SCAN+rVV10", "program": "dft", "energy_above_hull_meV_per_atom": 32, "magnetic_order": "none"}, "notes_on_the_results": {"notes": ["Without the coupling, neither edge is a threefold level that lies clear of the other bands, so no split-off energy is given.", "The remaining notes are on the crystal's structure and ground state.", "The crystal's relaxation began in space group C2/m with 12 atoms in the primitive cell, and ended within 0.03 Å of the higher symmetry of space group R-3m."]}, "run_times": {"this_property": ["r²SCAN single point, 2 runs (12 atoms): 16 s (36 k-points) and 23 s (5×5×5 k-mesh) on 4 vCPUs (Intel Xeon).", "r²SCAN single point with band energies (12 atoms, 36 k-points, bands at 77 k-points): 15 s on 16 vCPUs (Intel Xeon).", "r²SCAN single point with band energies (12 atoms, 36 k-points, bands at 5 k-points): 10 s on 4 vCPUs (Intel Xeon).", "r²SCAN+SOC single point with band energies (12 atoms, 36 k-points, with a search for the band edges over many further k-points): 24 s on 16 vCPUs (Intel Xeon).", "Together these used 14 vCPU-minutes."]}}